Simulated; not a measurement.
{"formula": "LiGaO2", "space_group": "Pna2_1", "property": "the electronic and static permittivities, Born charges and optical vibrations at Γ", "method": {"name": "a repeat of the dielectric response, starting from the crystal as relaxed in r²SCAN", "program": "VASP 6.6.1", "run_in": "r²SCAN", "the_first_calculation_was_run_in": "r²SCAN", "as_run": ["VASP calculated the response to a field from finite fields, and the vibrations at Γ from displacements in r²SCAN, for the crystal as our DFT code relaxed it."], "by_quantity": ["birefringence: r²SCAN, of the electrons alone, at long wavelengths; in size", "refractive index: r²SCAN, of the electrons alone, at long wavelengths"], "the_first_calculation_in_general": "Perturbation theory gives the electronic permittivity and, except in most magnets, the Born charges. Where it can't take the ground state's functional, another stands in. Harmonic vibrations give the ions' part. Against measurements, r²SCAN's electronic permittivity was typically 5% off (HSE06's 2%), at worst 31% high or 66% low, and the top frequency 3%. Across 120 crystals, r²SCAN's static permittivity was typically 4% off below 20, and 21% above. Our DFT code gives the electrons' response and force constants. A repeat uses VASP. Our own scripts take slopes where runs give only forces or Berry phases, impose symmetry and sum rules, find the modes, and apply Gonze and Lee's formulas.", "caveats": ["VASP's response to a field is on a fixed k-mesh, and unlike our DFT code's has no test of its own error."]}, "notes": ["VASP calculated the response to a field from finite fields, and the vibrations at Γ from displacements in r²SCAN, for the crystal as our DFT code relaxed it.", "VASP's response to a field is on a fixed k-mesh, and unlike our DFT code's has no test of its own error. We set its finite fields up to 2.5 times as strong as those from which VASP warns of tunnelling."], "structure": {"cell": {"a": 5.394, "b": 6.35, "c": 5.007}, "sites": [["Li", "4a", 0.0821, 0.1243, 0], ["Ga", "4a", 0.0828, 0.6261, -0.0042], ["O", "4a", 0.07, 0.6133, 0.6258], ["O", "4a", 0.0911, 0.1374, 0.6053]], "relaxed_in": "r²SCAN", "starting_structure": "a measured one from the Crystallography Open Database"}, "values": {"electronic_permittivity": 3.1, "static_permittivity": 6.5, "refractive_index": 1.761, "birefringence": 0.031, "lowest_optical_vibration_at_Γ_in_cm⁻¹": 126, "highest_vibration_at_Γ_without_the_longitudinal_shift_in_cm⁻¹": 719, "highest_vibration_at_Γ_with_the_longitudinal_shift_in_cm⁻¹": 780}, "notes_on_the_results": {"notes": ["Electronic permittivity ε∞, with the ions held: 3.14 along a, 3.03 along b and 3.13 along c, with a mean of 3.10. Well below the gap and above the vibrations, the mean gives a refractive index of 1.761, and the birefringence is 0.031.", "Born charges in e, as means over directions: Li +1.01, Ga +2.68, O1 −1.84 (principal values −2.41, −1.68 and −1.44), O2 −1.84 (principal values −2.40, −1.68 and −1.46). For a shift and a field along c they are +1.03, +2.74, −2.22 and −1.54.", "Static permittivity, with the ions free and the cell held: 6.52 along a, 5.99 along b and 7.00 along c, with a mean of 6.51. Of the 3.41 that the ions add to the mean, 0.57 comes from the vibration at 529 cm⁻¹ (kinetic energy 74% O and 17% Ga), 0.36 from that at 436 cm⁻¹ (68% Li and 29% O) and 0.35 from that at 506 cm⁻¹ (76% O, 13% Ga and 11% Li). The lowest vibration that adds 0.1 or more is at 299 cm⁻¹ (68% O and 22% Ga), and adds 0.18. The polar vibrations' mean frequency, weighted by what each adds and taken over inverse squares, is 437 cm⁻¹. That leaves out those under 299 cm⁻¹, which together add only 0.08.", "Optical vibrations at Γ, without the longitudinal shift, run from 126 to 719 cm⁻¹, and number 45. The lowest one's kinetic energy is 81% Ga and 18% O, and the highest one's 99% O. With the field that a long polar wave brings, the highest frequency in any direction is 780 cm⁻¹, and that vibration's kinetic energy is 78% O and 15% Ga."]}, "run_times": {"this_calculation": ["VASP, r²SCAN finite-field permittivity and Born charges with their ground state (16 atoms, 100 k-points): 71 min on 16 vCPUs (AMD EPYC).", "VASP, r²SCAN forces in one displaced cell for Γ phonons, 24 runs (16 atoms, 54 k-points): 91 s to 3.0 min each on 16 vCPUs, summing to 50 min.", "Together these used 32 vCPU-hours."]}}